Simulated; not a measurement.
{"step": "C2H5* → CH3CH* + H*", "face": "D0₂₃-ZrAl₃(110)", "about": "Part of a network of reactions for the thermal atomic layer deposition of ZrAl3 on itself. The slab was cut from the crystal at rev-vdW-DF2's lattice (a = 4.007, c = 17.296 Å), and is 8.6 Å thick, with its lowest 57% of atoms held and Al outermost. In rev-vdW-DF2 it had the lowest surface energy of 26 endings of 5 low-index faces that aren't polar, each in its smallest cell, at chemical potentials midway between those of the film's equilibria with its two neighbouring solids. In rev-vdW-DF2's tests of this slab with Cl, CO and an adatom, a finer k-mesh than the energies' moved an energy of adsorption by up to 0.03 eV (1.9%), a wider cell (where the site was the same) by 0.01 eV (0.7%), and more held layers by 0.05 eV (3.6%), where the percentages are of those energies' mean size. The film is taken to be this form of the crystal, though it may grow in another, or be amorphous.", "method": "Plane-wave PAW DFT in our DFT code. rev-vdW-DF2 made the structures and vibrations, from starts that learned potentials proposed, and r²SCAN+rVV10, optB88-vdW and RPBE are single points on those structures. optB88-vdW is close kin to rev-vdW-DF2, so their agreement shows little, and RPBE has no dispersion, so it binds large fragments too weakly. A star marks what is adsorbed. Each fragment is alone in its cell on a clean face, where a film that grows is crowded and rough. Energies are electronic, with no zero-point energy unless they say so. The slab is Al66Zr18, with its lowest 48 atoms held, in a cell of 1.47 nm² by 25 Å, with a dipole correction. Its k-mesh is 2×2 shifted for structures and 3×3 shifted for energies, which are extrapolated from a Gaussian smearing of 0.2 eV. Each energy had a search for lower electronic states. rev-vdW-DF2's also tested for a magnet, and the other methods have spin only where it found one. Wavenumbers are with the slab held still, so by the reduced mass the stretch of a bond to one of its atoms is too low, by up to about half where that atom is much the lighter. Reactants and products are each at their lowest found, and apart, from runs that aren't among those timed here. Atoms count as bonded within 1.22 times the sum of their covalent radii plus 0.1 Å, and hollows of different stacking aren't told apart.", "search": "The learned potential PET-MAD began 18 scans and 40 guesses with the bonds half made, and refined the lowest, which it also tried at 24 other places. Another learned potential climbed from 32 copies of the lowest tops. DFT tried 3 of the lowest paths, and a lower one may exist. Moves between sites and conformers are taken to be faster than the step. One calculator jumped between all these structures, which is the likely cause of any warning on its trajectory's energy.", "known_errors": ["Against 15 barriers of small molecules on Ru, Rh, Ir and NiAl, derived from measurements (three are those of functionals that match molecular beams, one of them RPBE), the mean absolute error was 0.41 eV (46% of the mean size) in rev-vdW-DF2, 0.50 (55%) in r²SCAN+rVV10, 0.35 (39%) in optB88-vdW and 0.16 (18%) in RPBE. On average rev-vdW-DF2 put the 7 from the gas 0.56 eV (77%) too low, the 5 splittings on the surface 0.29 eV (31%) too low and the 3 recombinations 0.28 eV (22%) too high. In rev-vdW-DF2, 29 differences between them of over 0.2 eV (0.87 on average) were 58% off, and 86% had the right sign. So rev-vdW-DF2 missed our pass mark (0.2 eV and 25%, with differences under 50% off and 85% right in sign). RPBE met it. Trends between faces are barely tested. No measured case had a halogen, a precursor or a large ligand, or was on Mo or a silicide.", "A random 162 steps were searched again on PET-MAD alone, about three times as hard and from another seed. In rev-vdW-DF2 its top was over 0.1 eV lower (about 14% of a typical barrier) in 24, and that much higher in 11. Only 10 of the lower ones were converged saddles that lead to the products, and those were at most 0.5 eV lower.", "As a test of the program alone, VASP made r²SCAN+rVV10 single points on the same structures for 1099 steps of smaller fragments without spin. Its barriers differed from our DFT code's by a mean 0.004 eV (0.6% of their mean size), and by at most 0.03."], "outcome": "The top is a saddle that was converged on DFT's forces, with a negative curvature along its mode. DFT relaxations from its two sides gave the structures before and after it. Those could stop at 0.05 eV/Å, so either may be a shelf and no true minimum.", "top_above_the_reactants_eV": {"rev-vdW-DF2": 1.24, "r²SCAN+rVV10": 1.25, "optB88-vdW": 1.31, "RPBE": 1.38, "range": "0.14 eV, 11% of their mean size (0.07 eV without RPBE)"}, "reaction_energy_eV": {"rev-vdW-DF2": -0.12, "r²SCAN+rVV10": -0.13, "optB88-vdW": -0.12, "RPBE": 0.02, "range": "0.15 eV, of values near zero (0.01 eV without RPBE)", "signs": "too near zero to tell"}, "rates": {"about": "By transition-state theory, at kT/h over the highest in free energy of the top and the two sides, with no tunnelling, diffusion or count of equivalent paths. Where two fragments meet, a constant is per site, and is to be multiplied by both coverages. The adsorbate's atoms vibrate harmonically on a rigid slab, with imaginary modes and those under 50 cm⁻¹ raised to that, which understates the entropy of what is loosely bound.", "°C": [200, 300, 400], "forward": {"rev-vdW-DF2_zero_point_change_to_the_top_eV": -0.17, "rev-vdW-DF2_prefactor_over_the_top_at_300_°C_per_s": "1.6e+12", "log10_rate_constant_per_s": {"rev-vdW-DF2": [0.8, 2.8, 4.3], "r²SCAN+rVV10": [0.6, 2.7, 4.1], "optB88-vdW": [0.0, 2.2, 3.7], "RPBE": [-0.7, 1.6, 3.2], "range": [1.5, 1.2, 1.1], "range_without_RPBE": [0.8, 0.6, 0.6]}}, "backward": {"rev-vdW-DF2_zero_point_change_to_the_top_eV": -0.03, "rev-vdW-DF2_prefactor_over_the_top_at_300_°C_per_s": "1.6e+13", "log10_rate_constant_per_s": {"rev-vdW-DF2": [-1.0, 1.5, 3.3], "r²SCAN+rVV10": [-1.3, 1.3, 3.1], "optB88-vdW": [-1.8, 0.9, 2.7], "RPBE": [-1.0, 1.5, 3.3], "range": [0.8, 0.6, 0.6], "range_without_RPBE": [0.8, 0.6, 0.6]}}}, "in_rev-vdW-DF2": {"apart": {"C2H5*": "C to 1 Al", "CH3CH*": "C to 2 Al", "H*": "H to 2 Al"}, "along_the_path": {"before": {"eV_against_the_top_on_the_structures_mesh": -1.21, "parting_C1–H2_Å": 1.12, "bonded": "C to 2 Al"}, "top": {"eV_against_the_top_on_the_structures_mesh": 0.0, "parting_C1–H2_Å": 1.69, "bonded": "C to 2 Al; H to 1 Al"}, "after": {"eV_against_the_top_on_the_structures_mesh": -1.39, "parting_C1–H2_Å": 2.72, "bonded": "C to 2 Al; H to 2 Al and 1 Zr"}}, "at_the_top": {"bonds_to_the_slab_Å": {"C1–Al(s)": [2.05, 2.11], "H2–Al(s)": [1.69]}, "own_bonds_Å": {"C1–H3": 1.11, "C1–C4": 1.53, "C4–H5": 1.1, "C4–H6": 1.1, "C4–H7": 1.1}, "bader_charge_e": -1.42, "bader_charges_e": {"C1": -1.08, "H2": -0.37, "H3": 0.02, "C4": 0.02, "H5": -0.01, "H6": -0.0, "H7": 0.0}, "work_function_eV": {"clean": 4.21, "with_it": 4.08}, "largest_move_of_a_slab_atom_Å": 0.2, "wavenumbers_cm-1": "1201i 62 129 200 224 325 418 501 851 957 987 998 1196 1350 1422 1435 1545 2901 2910 2946 2973", "structure_Å": "C1 0.00 0.00 1.46; H2 -0.13 -1.55 0.82; H3 0.91 -0.52 1.80; C4 -0.85 0.44 2.65; H5 -1.66 1.12 2.34; H6 -1.33 -0.42 3.16; H7 -0.24 0.96 3.40; Al(s) -1.34 -0.71 0.00; Al(s) 0.80 1.30 0.09"}}, "run_times": ["a search for a fragment's poses with the learned potential PET-MAD (91 atoms): 189 s on 16 vCPUs (AMD EPYC).", "a search for a step's saddles with the learned potential PET-MAD (91 atoms): 1,521 s on 16 vCPUs (Intel Xeon).", "rev-vdW-DF2 search for a saddle and its ends in our DFT code, with the learned potential PET-MAD choosing the steps (91 atoms): 731 s on 16 vCPUs (AMD EPYC).", "rev-vdW-DF2 relaxation of a slab in our DFT code (84 atoms): 34 s on 16 vCPUs (Intel Xeon).", "rev-vdW-DF2 single point on a slab in our DFT code, with a search for lower electronic states, 3 runs (84 to 91 atoms): 63 to 277 s each on 16 vCPUs (AMD EPYC, Intel Xeon).", "r²SCAN+rVV10 single point on a slab in our DFT code, with a search for lower electronic states, 2 runs (84 to 91 atoms): 93 to 99 s each on 16 vCPUs (AMD EPYC).", "optB88-vdW single point on a slab in our DFT code, with a search for lower electronic states, 2 runs (84 to 91 atoms): 41 to 56 s each on 16 vCPUs (AMD EPYC).", "RPBE single point on a slab in our DFT code, with a search for lower electronic states, 2 runs (84 to 91 atoms): 31 to 59 s each on 16 vCPUs (AMD EPYC, Intel Xeon).", "searches for saddles and their ends with a learned potential, and not DFT (91 atoms): 21 s on one shared H100.", "rev-vdW-DF2 force constants of an adsorbate by finite differences in our DFT code, 2 runs (91 atoms): 228 to 415 s each on 16 vCPUs (AMD EPYC, Intel Xeon)."]}